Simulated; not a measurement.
{"material": "perovskite SrTiO₃, as a (111) film clamped to the lattice of SrMoO₃", "wanted": "its permittivity, soft modes and gap, as a capacitor's dielectric", "series": ["perovskite SrTiO₃, as a (hkl) film clamped to the lattice of SrMoO₃: the film's plane changes", "perovskite SrTiO₃, as a (111) film clamped to the lattice of an electrode: the electrode changes"], "method": "Plane-wave PAW DFT in VASP 6.6.1 (a patched build, r10), at 0 K and without spin, in a neutral periodic cell, Sr₄Ti₄O₁₂. It has a cutoff of 600 eV, mostly the GW potentials, a correction for Pulay stress, and 16 k-points, moved a quarter of a step off Γ. The learned potential PET-MAD searched for distortions from 33 shaken starts, and PBEsol relaxed its lowest minimum. Each functional relaxed the atoms and the lattice itself, and went on downhill wherever a vibration at Γ was unstable, alone or with a strain, whose stiffness was taken from the learned potential. So only distortions with this cell's period were tried. The film is a bulk cell with no surfaces, which can stretch and shear out of its plane. Its strain is counted from the stress-free cell's lattice in the same functional, made cubic at its own volume, and is positive in tension. The electrode gives only its lattice, which is relaxed in that functional without spin. The misfit is between the two crystals' lattices, each averaged to its ideal phase's symmetry. Force constants are by central differences: along all 57 directions in PBEsol, and along the soft and polar ones (11 in r²SCAN+rVV10 and 13 in the LDA) in the others, with PBEsol's between the rest. Optical permittivities and Born charges are by perturbation theory, which VASP doesn't have for meta-GGAs. So each permittivity that is labelled r²SCAN+rVV10 has that functional's structure and forces, but PBEsol's optical part and Born charges on that structure. For fields of 1 MV/cm, the atoms are relaxed at fixed strain under the field's forces on their zero-field Born charges, with the symmetry that the field leaves. Gaps are on a finer mesh through Γ. A hybrid's is for the r²SCAN+rVV10 structure, as PBEsol's gap there plus the hybrid's change from it on a coarse mesh. The dielectric-dependent hybrid is PBE0 with its share of exact exchange set to 1 over PBEsol's mean optical permittivity there.", "definitions": "Permittivities are relative and at fixed strain, for one domain with classical ions at 0 K, and have no part from moving walls, hopping defects or carriers. a, b and c are the conventional axes of the ideal perovskite structure, as this cell deforms them. Where it shears them, values along a, b and c are along the three perpendicular directions that lie nearest to them. A mean is a third of the trace. A numerical range is for every force constant being 0.1 eV/Å² stiffer or softer, and a permittivity is given as over a value where a direction that carries a dipole is too flat to resolve. The permittivity between two fields is the change in electric displacement over the change in field, each applied to the relaxed cell. An axis's soft mode is the lowest transverse vibration that gives at least a tenth of the ions' permittivity along it, or else the one that gives most. Where several give about a tenth, a slight change in the forces can change which that is. Even with no strain, a film's plane can split equal vibrations, and so their share. A negative frequency is an imaginary one. A polar distortion is one that allows a polarisation which the ions on their ideal sites wouldn't, and may be only a dopant's off-centring. Shifts are from the nearest ideal sites, less the anions' mean shift. Their polarisation has no part from the electrons, and includes that of the atoms that move around a dopant or vacancy, which isn't ferroelectricity. Space groups hold within 0.012 Å, and coordinations are Hoppe's effective ones. A cell's framework is the bonds of the cations on Ti's sites, up to 1.3 times each one's mean length. The cell counts as its phase while it keeps most of the ideal framework's bonds, gains few others, and keeps roughly its shape, so it may be tilted, distorted, or rebuilt around a dopant.", "known_errors": ["Against measurements, where the first method is judged by marks that were set beforehand. In these checks alone, a cell with any polar distortion counts as having a 1/ε of 0, since none of the measured crystals is ferroelectric.", "1/ε of titanates and KTaO₃ at room temperature, in r²SCAN+rVV10, PBEsol and the LDA: 5 values are off by a mean 46%, 61% and 32%, or with signs −43%, −61% and −12% (mark 20%). That misses. Scored again afterwards, with each polar cell's own permittivity: 5 values are off by a mean 36%, 42% and 32%, or with signs −33%, −41% and −12%.", "1/ε of rutile, titanates and BaZrO₃ under 50 K, in r²SCAN+rVV10, PBEsol and the LDA: 6 values are off by a mean 32%, 49% and 31%, or with signs −27%, −49% and −2.7% (mark 20%). That misses.", "1/ε between undoped oxides or their axes, in r²SCAN+rVV10, PBEsol and the LDA: 20 changes are off by 23%, 24% and 26% of their mean size (mark 50%); the sign is right in 20, 20 and 20 of 20 (mark 80%). That passes. Scored again afterwards, with each polar cell's own permittivity: 20 changes are off by 24%, 26% and 26% of their mean size; the sign is right in 20, 19 and 20 of 20.", "Whether a crystal, alloy or strained film is ferroelectric when cold, in r²SCAN+rVV10, PBEsol and the LDA: it's right in 17, 15 and 17 of 19 (mark 80%). That passes.", "Anatase's soft mode under strain, with no measurement on strained rutile, in r²SCAN+rVV10, PBEsol and the LDA: 3 changes are off by 113%, 121% and 62% of their mean size (mark 50%); the sign is right in 3, 3 and 3 of 3 (mark 100%). That misses.", "SrTiO₃'s permittivity between ±1 MV/cm at room temperature, from a fit that is probably extrapolated, and which of two directions in rutile a field lowers more, in r²SCAN+rVV10, PBEsol and the LDA: 1 value is off by 39%, 54% and 17%, or with signs 39%, 54% and 17% (mark 30%); the sign is right in 1, 1 and 1 of 1 (mark 100%). That misses.", "Undoped oxides' soft modes at room temperature, in r²SCAN+rVV10, PBEsol and the LDA: 11 values are off by a mean 17%, 27% and 15%, or with signs −14%, −27% and −9% (mark 15%). That misses.", "Lattice constants from rutile to RuO₂, IrO₂ and SnO₂, in r²SCAN+rVV10, PBEsol and the LDA: 6 changes are off by 10%, 17% and 16% of their mean size (mark 20%); the sign is right in 6, 6 and 6 of 6 (mark 100%). That passes.", "Undoped oxides' lattice constants at room temperature, in r²SCAN+rVV10, PBEsol and the LDA: 12 values are off by a mean 0.2%, 0.3% and 1.2%, or with signs −0.2%, −0.3% and −1.2% (mark 0.5%). That passes.", "Undoped oxides' optical permittivity, which for the first method is PBEsol's on its structure, in r²SCAN+rVV10, PBEsol and the LDA: 7 values are off by a mean 15%, 16% and 15%, or with signs 15%, 16% and 15% (mark 10%). That misses.", "Undoped oxides' gaps, mostly optical ones, in HSE06, the dielectric-dependent hybrid, r²SCAN+rVV10, PBEsol and the LDA: 18 values are off by a mean 8%, 6%, 29%, 42% and 40%, or with signs −2.6%, 3.0%, −29%, −42% and −40% (mark 10%); 11 changes are off by 38%, 20%, 38%, 48% and 43% of their mean size (mark 50%); the sign is right in 10, 11, 10, 9 and 10 of 11 (mark 80%). That passes.", "Undoped SrTiO₃ is slightly ferroelectric here in r²SCAN+rVV10 and PBEsol, but not in the LDA, so a change that undoes this can raise its permittivity. The real crystal isn't polar even when cold, because of its ions' quantum motion, which is left out here.", "A ferroelectric cell's permittivity is that of one frozen domain. So a dopant or strain that makes it more polar can lower it here, and yet raise it at room temperature, by bringing the Curie point nearer. No such permittivity has a check against measurements.", "A finer k-mesh moved a soft mode's force constant by up to 0.1 eV/Å² in rutile, anatase and SrTiO₃, which is about 3% of a permittivity of 100, and 30% of one of 1,000. Equivalent axes can differ by as much. Four cases were repeated whole on finer meshes, which moved their gaps by under 1%.", "In the first 63 repeats in Quantum ESPRESSO, with other potentials, PBEsol's 1/ε differed by a median 3%. Soft crystals differed more: KTaO₃'s permittivity was about 330 here and 2,500 there, and BaO's 109 and 75.", "The learned potential slightly favours polar forms. Of the first 135 cells that were searched again from another seed, two ended lower, by 1 and 4 meV per formula unit. "], "doubts": ["Some of these results are doubtful; see the notes after them."], "static_permittivity_normal_to_the_film": {"r²SCAN+rVV10": 120, "PBEsol": 119, "LDA": 366}, "static_permittivity_along_a_b_c": {"r²SCAN+rVV10": [102, 199, 199], "PBEsol": [117, 201, 201], "LDA": [249, 920, 382]}, "mean_static_permittivity": {"r²SCAN+rVV10": 166, "PBEsol": 173, "LDA": 520}, "principal_static_permittivities": {"r²SCAN+rVV10": [80.6, 121, 297], "PBEsol": [91.0, 125, 302], "LDA": [169, 298, 1090]}, "optical_permittivity_along_a_b_c": {"PBEsol on the r²SCAN+rVV10 structure": [5.95, 6.05, 6.05], "PBEsol": [5.91, 6.02, 6.02], "LDA": [6.18, 6.28, 6.23]}, "normal to the film": {"static_permittivity's_numerical_range": {"r²SCAN+rVV10": [113, 138], "PBEsol": [112, 134], "LDA": [293, "no upper bound"]}, "permittivity_between_fields_of_±1_MV_per_cm": {"r²SCAN+rVV10": 359, "PBEsol": 389, "LDA": 318}, "polarisation_gained_in_each_field_uC_per_cm2": {"r²SCAN+rVV10": [25.27, 38.18], "PBEsol": [27.23, 41.54], "LDA": [23.53, 32.54]}, "energy_stored_in_each_field_J_per_cm3": {"r²SCAN+rVV10": [11.58, 11.51], "PBEsol": [8.77, 8.72], "LDA": [5.75, 5.89]}}, "soft_mode_along_a_b_c_per_cm": {"r²SCAN+rVV10": [45, 44, 44], "PBEsol": [35, 38, 38], "LDA": [48, 37, 37]}, "its_share_of_the_ions'_permittivity": {"r²SCAN+rVV10": [0.14, 0.33, 0.33], "PBEsol": [0.27, 0.43, 0.43], "LDA": [0.34, 0.73, 0.52]}, "the_cell's_lowest_and_highest_optical_vibration_per_cm": {"PBEsol": [34, 804]}, "gap_eV": {"r²SCAN+rVV10": 2.47, "PBEsol": 2.14, "LDA": 2.03, "HSE06": 3.59, "dielectric-dependent hybrid": 3.57}, "dielectric-dependent_hybrid's_share_of_exact_exchange": 0.166, "space_group": {"r²SCAN+rVV10": "Cc, with a polar distortion", "PBEsol": "Cc, with a polar distortion", "LDA": "P1, with a polar distortion"}, "a_b_c_A": {"r²SCAN+rVV10": [3.928, 3.93, 3.93], "PBEsol": [3.918, 3.922, 3.922], "LDA": [3.882, 3.882, 3.884]}, "angles_deg": {"r²SCAN+rVV10": [90.9, 90.9, 90.9], "PBEsol": [90.9, 90.9, 90.9], "LDA": [91.1, 91.1, 91.1]}, "volume_per_formula_unit_A3": {"r²SCAN+rVV10": 60.64, "PBEsol": 60.24, "LDA": 58.5}, "mean_polar_shift_of_Ti_along_a_b_c_A": {"r²SCAN+rVV10": [-0.083, 0.065, 0.068], "PBEsol": [-0.087, 0.069, 0.073], "LDA": [-0.055, 0.035, 0.051]}, "polarisation_of_the_ions'_shifts_by_formal_charges_uC_per_cm2": {"r²SCAN+rVV10": 18.4, "PBEsol": 19.9, "LDA": 12.3}, "mean_angle_at_the_anions_that_join_octahedra_deg": {"r²SCAN+rVV10": 172.4, "PBEsol": 170.4, "LDA": 169.8}, "as_a_film": {"normal_along_a_b_c": [0.58, 0.58, 0.58], "electrode's_a_A": {"r²SCAN+rVV10": [3.961], "PBEsol": [3.951], "LDA": [3.919]}, "strain_of_a_that_sets_the_plane_percent": {"r²SCAN+rVV10": [1.63], "PBEsol": [1.5], "LDA": [1.7]}, "mean_stress_in_the_plane_GPa": {"r²SCAN+rVV10": 5.2, "PBEsol": 4.5, "LDA": 5.7}, "energy_over_the_stress-free_cell_meV_per_formula_unit": {"r²SCAN+rVV10": 32.5, "PBEsol": 25.1, "LDA": 34.5}}, "what_explains_them_in_r²SCAN+rVV10": {"by_element": {"Sr": {"mean_bond_A": 2.759, "shortest_bond_A": 2.627, "coordination": 11.5, "largest_shift_A": 0.1, "mean_PBEsol_born_charge_along_a_b_c_e": [2.55, 2.55, 2.55]}, "Ti": {"mean_bond_A": 1.952, "shortest_bond_A": 1.884, "coordination": 5.7, "largest_shift_A": 0.13, "mean_PBEsol_born_charge_along_a_b_c_e": [6.66, 6.79, 6.79]}, "O": {"largest_shift_A": 0.13, "mean_PBEsol_born_charge_along_a_b_c_e": [-3.07, -3.12, -3.12]}}, "framework's_bonds": {"ideal": 24, "lost": 0, "new": 0}, "valence_edge": {"over_the_mean_potential_at_the_oxygen_cores_eV": 122.19, "elements'_shares": {"O": 0.98}}, "conduction_edge": {"over_the_mean_potential_at_the_oxygen_cores_eV": 124.66, "elements'_shares": {"Ti": 0.9, "O": 0.06}}}, "changes": {"from": "perovskite SrTiO₃, as a (111) film at 0% biaxial strain", "1000 over the static permittivity normal to the film": {"r²SCAN+rVV10": 5.4, "PBEsol": 2.2, "LDA": 1.2, "methods_agree_on_the_sign": "yes"}, "1000 over the mean static permittivity": {"r²SCAN+rVV10": 4.5, "PBEsol": 2.5, "LDA": 0.8, "methods_agree_on_the_sign": "yes", "note": "In r²SCAN+rVV10 this change is only an estimate, since a direction in the cell that it's compared with is too flat to resolve. With a force constant of 0.02 eV/Å² there, 1000 over that cell's permittivity is 1.5, but it could be from 0 to 2.5."}, "the permittivity between fields of ±1 MV/cm normal to the film": {"r²SCAN+rVV10": 57.0, "PBEsol": 49.0, "LDA": 56.0, "methods_agree_on_the_sign": "yes"}, "the gap, in eV": {"r²SCAN+rVV10": 0.08, "PBEsol": 0.03, "LDA": 0.06, "HSE06": 0.08, "dielectric-dependent hybrid": 0.14, "methods_agree_on_the_sign": "yes"}}, "r²SCAN+rVV10_structure": {"cell_A": [[3.894, 3.898, -0.062], [3.961, -3.961, 0.0], [0.067, 0.063, -7.86]], "fractional_positions": {"Sr": "0.9987 0.9924 0.4963; 0.9991 0.9920 0.9967; 0.4991 0.4920 0.4967; 0.4987 0.4924 0.9963", "Ti": "0.9982 0.4884 0.7439; 0.9991 0.4874 0.2449; 0.4991 0.9874 0.7449; 0.4982 0.9884 0.2439", "O": "0.0076 0.5236 0.5033; 0.9947 0.4885 0.0034; 0.2386 0.2453 0.7470; 0.4947 0.9885 0.5034; 0.2620 0.2685 0.2581; 0.5076 0.0236 0.0033; 0.2627 0.7452 0.7652; 0.2392 0.7688 0.2410; 0.7392 0.2688 0.7410; 0.7620 0.7685 0.7581; 0.7627 0.2452 0.2652; 0.7386 0.7453 0.2470"}}, "notes_on_the_results": {"doubts": ["In the LDA a vibration that carries a dipole is so soft that the static permittivity normal to the film is uncertain by more than 20%.", "The functionals differ more than twofold on the static permittivity normal to the film.", "The functionals end in different space groups, which adds to their differences.", "In r²SCAN+rVV10, PBEsol and the LDA a field of 1 MV/cm seems to switch the cell to another polarisation or form, which may even lie slightly lower, so the permittivity between the fields includes that jump, and may not be reversible.", "In r²SCAN+rVV10, PBEsol and the LDA the cell is polar, so its permittivity may be a frozen ferroelectric's, and far from that at room temperature."]}, "run_times": ["a search with the learned potential PET-MAD, 3 runs (20 atoms): 86 to 157 s each on 16 vCPUs (AMD EPYC, Intel Xeon).", "PBEsol relaxation in VASP, 5 runs (20 atoms): 125 to 813 s each on 16 vCPUs (AMD EPYC, Intel Xeon).", "PBEsol forces on displaced atoms in VASP, 6 runs (20 atoms): 593 to 1,289 s each on 16 vCPUs (AMD EPYC, Intel Xeon).", "r²SCAN+rVV10 relaxation in VASP, 4 runs (20 atoms): 293 to 2,019 s each on 16 vCPUs (AMD EPYC).", "PBEsol permittivity and Born charges by perturbation theory in VASP, 3 runs (20 atoms): 708 to 1,308 s each on 16 vCPUs (AMD EPYC, Intel Xeon).", "r²SCAN+rVV10 forces on displaced atoms in VASP, 6 runs (20 atoms): 583 to 949 s each on 16 vCPUs (AMD EPYC, Intel Xeon).", "r²SCAN+rVV10 relaxation under constant forces in VASP, 6 runs (20 atoms): 623 to 1,360 s each on 16 vCPUs (AMD EPYC, Intel Xeon).", "r²SCAN+rVV10 levels on a fine mesh in VASP (20 atoms): 324 s on 16 vCPUs (AMD EPYC).", "PBEsol relaxation under constant forces in VASP, 3 runs (20 atoms): 147 to 1,228 s each on 16 vCPUs (AMD EPYC, Intel Xeon).", "PBEsol levels on a fine mesh in VASP, 3 runs (20 atoms): 113 to 224 s each on 16 vCPUs (AMD EPYC).", "LDA relaxation in VASP, 3 runs (20 atoms): 343 to 934 s each on 16 vCPUs (AMD EPYC, Intel Xeon).", "LDA forces on displaced atoms in VASP, 4 runs (20 atoms): 135 to 891 s each on 16 vCPUs (AMD EPYC).", "LDA permittivity and Born charges by perturbation theory in VASP (20 atoms): 516 s on 16 vCPUs (Intel Xeon).", "LDA relaxation under constant forces in VASP, 2 runs (20 atoms): 435 to 533 s each on 16 vCPUs (AMD EPYC).", "LDA levels on a fine mesh in VASP (20 atoms): 178 s on 16 vCPUs (AMD EPYC).", "HSE06 single point in VASP, 2 runs (20 atoms): 330 to 371 s each on 32 vCPUs (AMD EPYC, Intel Xeon).", "dielectric-dependent hybrid single point in VASP (20 atoms): 288 s on 32 vCPUs (AMD EPYC)."]}